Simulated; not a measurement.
{"formula": "CoPdAs6", "space_group": "C2/m", "property": "band gap", "method": {"name": "HSE06, without phonons or spin–orbit coupling", "program": "dft", "known_error": "In our tests HSE06 closed several narrow gaps, of up to 0.3 eV, and an optical one of 0.75 eV. A zero can also be false where the real crystal has a lower symmetry."}, "notes": ["The run keeps the crystal's symmetry, so it could miss a gap that needs orbitals or charges to order.", "The remaining notes are on the crystal's structure and ground state.", "r²SCAN puts the magnetic metals Cr, Fe and Co too low in energy beside many of their compounds, so one that has been made can seem unstable, most of all where that element is among its competing phases."], "caution": "Some of these results are doubtful; see the notes after them.", "values": {"band_gap_eV": 0.0, "sizes_of_the_largest_moments_within_atomic_spheres_μB": {"Co": 0.93, "Pd": 0.13}}, "structure": {"cell": {"a": 11.855, "b": 8.42, "c": 8.451, "beta": 134.5}, "sites": [["Co", "4e", 0.25, 0.25, 0], ["Pd", "4f", 0.25, 0.25, 0.5], ["As", "4i", 0.1436, 0, 0.2861], ["As", "4i", 0.1509, 0, 0.9902], ["As", "8j", 0.0119, 0.3484, 0.6592], ["As", "8j", 0.1513, 0.3525, 0.1408]], "relaxed_in": "r²SCAN", "starting_structure": "a calculated one from the Alexandria database"}, "ground_state": {"method": "r²SCAN", "program": "dft", "energy_above_hull_meV_per_atom": 49, "band_gap_eV": 0.0, "magnetic_order": "ferromagnetic", "kind_of_order_is_decided_in_this_method": false}, "notes_on_the_results": {"notes": ["Neither spin has a gap at the Fermi level in HSE06.", "HSE06's run for the gap ends with other moments than the ground state's: the net moment per formula unit goes from 0.38 to 0.86 μB.", "The remaining notes are on the crystal's structure and ground state.", "The magnetic order is undecided, since the lowest states are too close to rank with confidence. DFT often gives a metal weak moments that the real one lacks, so this one's may not be real."]}, "run_times": {"this_property": ["HSE06 single point with band energies (16 atoms, 60 k-points, bands at 13 k-points, spin-polarised): 3.4 min on 16 vCPUs (AMD EPYC).", "HSE06 single point (16 atoms, 60 k-points, spin-polarised): 5.1 min on 16 vCPUs (Intel Xeon).", "Together these used 2.3 vCPU-hours."]}}